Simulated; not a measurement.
{"formula": "Nb4Zn5", "space_group": "I4/mmm", "property": "orbital make-up of the electronic states", "method": {"name": "r²SCAN, with Löwdin's projections of the states", "program": "our DFT code", "known_error": "In our tests on 61 crystals, our DFT code and VASP agreed within 0.05 eV on a centre and 1 point on a share nine times in ten, but another choice of orbitals often changes a share by 10 to 60% of itself, and typically moves a centre by 0.1 eV, or by 0.3 for an early metal's d and 0.7 for a metal's p."}, "notes": ["Our DFT code projects the states on free atoms' orbitals, made orthogonal by Löwdin's method, and our own script averages over energy, so counts and shares are approximate.", "A shell's centre is the mean energy of the middle 80% of its filled states, over all its element's atoms, and its marks are the means around their 10% and 90% points. Its count includes its share of the bonds, so a formally empty shell has one too.", "In our tests against measurement (in arXiv:1505.05245 and arXiv:2007.11150), r²SCAN put the d states of Zn and Cd 1.6 to 3.2 eV too high.", "Energies are from the Fermi level, and states are counted down to −17 eV. A shell may have gaps between its marks, so its centre is a mean and needn't be a level. Weight in a distant band can pull a mark far out, and the centre too.", "Densities of states are of both spins, and are converged to about 5%, except beside narrow peaks and in dips. Those at the Fermi level are averaged over about 0.1 eV, so beside a steep edge they take in its tail.", "The rest of the states lies in shells that aren't named, such as most elements' outer s, or in no orbital, as between the atoms. Most metals' empty p shells aren't projected on, so their neighbours' counts and shares take in part of that weight."], "values": {"filled_shells": {"Nb 4d": {"electrons_per_atom": 4.6, "centre_eV": -1.83, "lower_mark_eV": -4.6, "upper_mark_eV": -0.4}, "Zn 3d": {"electrons_per_atom": 9.9, "centre_eV": -7.19, "lower_mark_eV": -7.6, "upper_mark_eV": -6.8}}, "states_at_the_fermi_level_per_eV_per_atom": 0.78, "mean_states_per_eV_per_atom_in_ranges_from_the_fermi_level": {"−1.5 to 0 eV": 0.8, "−0.3 to 0 eV": 0.8, "0 to 0.3 eV": 0.58, "0 to 1.5 eV": 0.4}, "shares_at_the_fermi_level_percent": {"Nb 4d": 79, "Zn 3d": 1, "the rest": 20}, "states_at_the_fermi_level_per_eV_per_atom_of_its_element": {"Nb 4d": 1.38, "Zn 3d": 0.02}}, "structure": {"cell": {"a": 9, "c": 3.564}, "sites": [["Nb", "8i", 0.3279, 0, 0], ["Zn", "2a", 0, 0, 0], ["Zn", "8h", 0.331, 0.331, 0]], "relaxed_in": "r²SCAN", "starting_structure": "a calculated one from the Open Quantum Materials Database"}, "ground_state": {"method": "r²SCAN", "program": "our DFT code", "energy_above_hull_meV_per_atom": 112, "magnetic_order": "none"}, "notes_on_the_results": {"notes": ["Within 1.5 eV of the Fermi level the density of states, per eV and atom and averaged over about 0.1 eV, is highest (1.19) at −1.45 eV. It stays above half of that from −2.28 to −0.78 eV, which reaches beyond those 1.5 eV. Within 1.5 eV of the Fermi level it is lowest (0.25) at +0.65 eV."]}, "run_times": {"this_property": ["Our DFT code, r²SCAN single point with density of states (9 atoms, 11×11×11 k-mesh, 20×20×20 k-mesh for the density of states): 33 s on 16 vCPUs (AMD EPYC)."]}}